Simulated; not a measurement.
{"formula": "Cs3SbBr7", "space_group": "P4/mbm", "property": "Bader charges", "method": {"name": "r²SCAN+rVV10, with Bader's analysis of the density", "program": "our DFT code", "known_error": "In our tests on over 100 crystals, our DFT code's and VASP's mean charges of an element differed by 0.01 e in the median, and by about 0.3 e at most, in perchlorates, where our DFT code's match a calculation with all the electrons."}, "notes": ["Sites are numbered by element in the order of the structure's list, and are given only where an element's atoms differ by 0.05 e or more.", "A Bader charge is not an oxidation state: in a salt it's usually smaller, and in an alloy it also counts how the atoms share the space.", "Our own script averages the atoms' charges, and gives any maximum of the density on a bond between two like atoms of a non-metal or metalloid to those atoms.", "The values leave out spin–orbit coupling.", "The remaining notes are on the crystal's structure and ground state.", "r²SCAN+rVV10 can choose the wrong magnetic order, or give one to a crystal that really has none."], "caution": "The crystal's structure or ground state is in some doubt; see the notes after the results.", "structure": {"cell": {"a": 10.641, "c": 7.573}, "sites": [["Cs", "2a", 0, 0, 0], ["Cs", "4h", 0.1738, 0.6738, 0.5], ["Sb", "2d", 0, 0.5, 0], ["Br", "2b", 0, 0, 0.5], ["Br", "4g", 0.1776, 0.6776, 0], ["Br", "8k", 0.3774, 0.8774, 0.2575]], "relaxed_in": "r²SCAN+rVV10", "starting_structure": "a calculated one from the Alexandria database"}, "values": {"mean_charges_e": {"Cs": 0.86, "Sb": 1.59, "Br": -0.6}, "charges_of_unlike_sites_e": {"Br1": -0.85, "Br2": -0.54, "Br3": -0.56}, "mean_basin_volumes_Å3": {"Cs": 40.7, "Sb": 17.4, "Br": 41.1}}, "ground_state": {"method": "r²SCAN+rVV10", "program": "our DFT code", "energy_above_hull_meV_per_atom": 60, "magnetic_order": "antiferromagnetic"}, "notes_on_the_results": {"notes": ["The remaining notes are on the crystal's structure and ground state.", "The ground state's band edges weren't searched for again with spin–orbit coupling, so its gap with that may be too wide.", "In r²SCAN+rVV10, a gap as narrow as this crystal's is often half the real one, or less.", "By the formula's charges, its Sb has a partly filled s shell, so in the real crystal those ions may split into two valences, and have no moments. In our tests the lowest forms of BaBiO₃, SrBiO₃ and BiO₂ had two Bi sites and no moments."]}, "run_times": {"this_property": ["Our DFT code, r²SCAN+rVV10 single point with Bader charges (44 atoms, 64 k-points, spin-polarised): 4.1 min on 16 vCPUs (Intel Xeon)."]}}